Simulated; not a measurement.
{"formula": "Mn2OF3", "space_group": "Amm2", "property": "relaxed structure and formation energy", "method": {"name": "r²SCAN+U (U = 1.7 eV on Mn)", "program": "dft", "known_error": "On oxides and halides with a U in our tests, it missed measured formation enthalpies by 0.03 eV per atom and volumes by 1% on average. Its competing phases and elements may have used any of our builds. Put on one zero, their energies agreed within 0.13 meV per atom in nine of ten, but about one magnetic run in fifty ended in another state."}, "notes": ["A learned potential took the relaxation's first steps, and DFT finished it. No distortion of lower symmetry was looked for, except any that an order of spins or orbitals brings, so the crystal may be unstable against one.", "The hull is built from a list of measured and predicted phases of these elements, in the same method. Most of those were relaxed by a learned potential and then loosely by DFT, which in a few left the potential's cell as it was.", "The energies of the metals with a U, and of O₂, F₂ and Cl₂, each have a shift that is fitted to measured formation enthalpies.", "In our tests on fluorides of Cr and Co, the method favoured the metal's higher valence by about 0.2 eV per metal atom, which bears on the energy above the hull.", "The states at the Fermi level are averaged over about 0.1 eV.", "A label such as Mn1 counts that element's sites, in the structure's order.", "The formation energy is relative to Mn's fitted energy, O₂'s fitted energy and F₂'s fitted energy.", "r²SCAN+U can choose the wrong magnetic order, or give one to a crystal that really has none."], "caution": "Some of these results are doubtful; see the notes after them.", "structure": {"cell": {"a": 12.544, "b": 6.956, "c": 6.609}, "sites": [["Mn", "2a", 0, 0, 0], ["Mn", "2b", 0.5, 0, 0.0784], ["Mn", "4c", 0.1246, 0, 0.5354], ["Mn", "4c", 0.2486, 0, 0.0733], ["Mn", "4c", 0.3745, 0, 0.5433], ["O", "2a", 0, 0, 0.7017], ["O", "2b", 0.5, 0, 0.3678], ["O", "4c", 0.2473, 0, 0.3696], ["F", "2a", 0, 0, 0.3147], ["F", "2b", 0.5, 0, 0.764], ["F", "4c", 0.2546, 0, 0.7575], ["F", "8f", 0.1253, 0.2063, 0.0353], ["F", "8f", 0.3768, 0.1948, 0.0661]], "relaxed_in": "r²SCAN+U (U = 1.7 eV on Mn)", "before_relaxation": {"source": "a calculated one from the Materials Project", "space_group": "Amm2", "cell": {"a": 12.735, "b": 7.092, "c": 6.681}, "sites": [["Mn", "2a", 0, 0, 0], ["Mn", "2b", 0.5, 0, 0.0523], ["Mn", "4c", 0.1249, 0, 0.5315], ["Mn", "4c", 0.2491, 0, 0.0593], ["Mn", "4c", 0.3747, 0, 0.5216], ["O", "2a", 0, 0, 0.7026], ["O", "2b", 0.5, 0, 0.3431], ["O", "4c", 0.2468, 0, 0.3548], ["F", "2a", 0, 0, 0.3142], ["F", "2b", 0.5, 0, 0.7377], ["F", "4c", 0.2552, 0, 0.7439], ["F", "8f", 0.1252, 0.2008, 0.0311], ["F", "8f", 0.3758, 0.194, 0.0424]]}}, "values": {"formation_energy_eV_per_atom": -2.624, "energy_above_hull_meV_per_atom": 50, "band_gap_eV": 0.0, "states_at_fermi_level_per_eV_per_atom": 0.1, "unenhanced_sommerfeld_coefficient_mJ_per_K2_per_mol_of_atoms": 0.25, "density_g_per_cm3": 4.21, "volume_Å3_per_atom": 12.01, "magnetic_order": "ferromagnetic", "kind_of_order_is_decided_in_this_method": false, "net_moment_μB_per_formula_unit": 9.0, "dimensions_of_bonding": 3, "is_polar": true, "nearest_neighbours_Å": {"Mn–O": 1.89, "Mn–F": 2.04}, "neighbours": {"Mn1, Mn2 and Mn4": "1 O at 1.91 to 1.97 Å and 5 F at 2.06 to 2.14 Å [MnOF₅ octahedron, angles 80 to 97°]", "Mn3": "2 O at 1.89 and 1.91 Å and 4 F (2 at 2.04, 1 at 2.14 and 1 at 2.19 Å) [MnO₂F₄ octahedron, uneven bonds, angles 77 to 103°]", "Mn5": "2 O at 1.96 and 1.97 Å and 4 F (1 at 2.06, 2 at 2.13 and 1 at 2.15 Å) [MnO₂F₄ octahedron, angles 79 to 108°]", "O1, O2 and O3": "3 Mn at 1.89 to 1.97 Å", "F1, F2, F3 and F4": "3 Mn at 2.04 to 2.19 Å", "F5": "3 Mn (1 at 2.06, 1 at 2.10 and 1 at 2.13 Å)"}, "shortest_distances_of_other_pairs_Å": {"Mn–Mn": 3.13}, "lowest_mixture_of_other_formulas": [{"formula": "MnF2", "space_group": "P4_2/mnm", "share_of_atoms": 0.75, "formation_energy_eV_per_atom": -2.953, "structure_is_from": "the Materials Project"}, {"formula": "MnO2", "space_group": "P4_2/mnm", "share_of_atoms": 0.25, "formation_energy_eV_per_atom": -1.836, "structure_is_from": "the Materials Project"}], "energy_above_that_mixture_meV_per_atom": 50}, "notes_on_the_results": {"notes": ["Through their 1 O and 5 F, Mn1, Mn2 and Mn4 each share edges with 2 Mn, and corners with 8 Mn (Mn–O/F–Mn 125 to 135°). Through their 2 O and 4 F, Mn3 and Mn5 each share edges with 2 Mn, and corners with 8 Mn (Mn–O/F–Mn 125 to 135°).", "Another structure of this formula, one from the Materials Project in space group Imma, lies 19 meV per atom below the crystal. That structure has a formation energy of −2.643 eV per atom and 11.9 Å³ per atom, and is listed with 12 atoms in its primitive cell. On its own mesh of k-points, that structure's gap is 0.3 eV in r²SCAN+U (a full calculation may find another magnetic order, and a gap that differs by about 1 eV).", "Occupations of the d shells' natural orbitals, out of 1 for each spin, with U = 1.7 eV on Mn: Mn1, majority 1.00 × 2, 0.99 × 2, 0.92 and minority 0.10, 0.06, 0.04, 0.03, 0.02; Mn2, majority 1.00 × 2, 0.99 × 2, 0.73 and minority 0.13, 0.09, 0.05, 0.04, 0.03; Mn3, majority 1.00, 0.99 × 3, 0.58 and minority 0.19, 0.09, 0.08, 0.05, 0.03; Mn4, majority 1.00 × 2, 0.99 × 2, 0.88 and minority 0.11, 0.07, 0.04, 0.03, 0.02. Other sites are left out.", "The electrons with a U may settle in several states, and this is the lowest that a search found in this cell.", "The crystal comes out as a metal with its U, which suits insulators: a U favours moments, and an order of charges or orbitals that would open a gap can be missed."]}, "run_times": {"relaxation_and_ground_state": ["The learned potential PET-OMat, first guess at the structure, which DFT may not use (24 atoms): 13 s on 4 vCPUs (AMD EPYC).", "r²SCAN+U single point, 4 runs (24 atoms, spin-polarised): from 28 s to 35 s (both of those: 16 k-points, light settings) on 4 vCPUs (Intel Xeon), summing to 2.1 min.", "r²SCAN+U single point, 48 runs (spin-polarised): from 16 s (24 atoms, 72 k-points, light settings) to 1.7 min (24 atoms, 324 k-points) on 16 vCPUs (Intel Xeon), summing to 31 min.", "r²SCAN+U search for the lowest filling of the orbitals, 2 runs (24 atoms, spin-polarised, light settings): 61 s (12 k-points) and 2.5 min (16 k-points) on 4 vCPUs (Intel Xeon).", "r²SCAN+U relaxation, 6 runs (24 atoms, 128 k-points, spin-polarised): from 75 s (7 steps) to 2.4 min (12 steps) on 16 vCPUs (Intel Xeon), summing to 9.7 min.", "r²SCAN+U single point with band energies, 2 runs (24 atoms, 324 k-points, spin-polarised): 91 s (bands at 25 k-points) and 2.9 min (bands at 166 k-points) on 16 vCPUs (Intel Xeon).", "Together these used 13 vCPU-hours."]}}